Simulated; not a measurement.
{"material": "amorphous Si₈₆B₁₄ oxynitride with 79% N", "family": "silicate glasses and oxynitrides", "design": {"base": "Si", "second": "B", "second_percent": 14, "third": null, "third_percent": 0, "fourth": null, "fourth_percent": 0, "nitrogen": 79}, "nominal_atomic_percent": {"B": 5.87, "N": 45.86, "O": 12.19, "Si": 36.08}, "method": "The learned potential PET-MAD-S 1.6 cooled 6 melts of about 99 atoms (starting temperature 4000 to 4200 K) at 110 to 120 K/ps, with its pressure corrected to DFT's, to 45% of their starting temperature, and then to 300 K in a few ps. r²SCAN+rVV10 then relaxed each glass's atoms and volume at 0 K. Springs kept the hot anions from pairing. So fast a quench leaves more disorder than a real glass has, and the composition may really crystallise or unmix. VASP then calculated the cells in r²SCAN+rVV10 at one k-point, without spin. A learned potential proposes how the ions follow a strain or a field, and directions in which it slides are pinned. That can leave one cell's modulus a fifth too high. The moduli are Voigt's averages, an upper bound. Neighbours are counted within 1.32 times the cation's usual distance to its three nearest anions, and their means are over the cations. The mean bond length averages each kind of bond's median. The formation energy is from the elements' crystals and molecules, with no correction. The electrons' responses are plain r²SCAN's. The spectrum is of independent electrons on a finer mesh, with the empty bands raised by HSE06's shift. Tauc's line is fitted where α is 30,000 to 200,000 per cm, and no gap is given where it ends well below the cells' lowest transitions. The index is at 633 nm, from ε∞ in a finite field, with that spectrum's dispersion.", "check_against_measurements": {"summary": "Against measurements on dense films and bulk glasses of oxides and oxynitrides, this method's mean error, and its root-mean-square error in a change, were: density 1% low and 5% (45 cases); Young's modulus 18% low and 21% (29 cases); index 1% high and 3% (34 cases); dielectric constant κ 3% low and 37% (76 cases); Tauc gap 13% low and 23% (31 cases, and 1 with no value). Over amorphous materials of all sorts, they were 1% high and 2% for 50 bond lengths, and 1% high and 13% for 53 coordination numbers. No formation energy or thermal conductivity was compared.", "properties": {"density": {"bar": "met", "least_change_taken_as_resolved": "12%"}, "Young's modulus": {"bar": "missed, with an error in a change of 21% (23% among films), against a bar of 11% and 64% for predicting no change", "least_change_taken_as_resolved": "26%"}, "refractive index": {"bar": "missed, with an error in a change of 4.1% among films, against a bar of 3.5% and 19% for predicting no change", "least_change_taken_as_resolved": "7%"}, "dielectric constant κ": {"bar": "missed, with an error in a change of 37% (45% among films), against a bar of 15% and 90% for predicting no change", "least_change_taken_as_resolved": "45%"}, "Tauc gap": {"bar": "missed, with an error in a change of 23%, against a bar of 9% and 39% for predicting no change", "least_change_taken_as_resolved": "26%"}, "mean bond length": {"bar": "missed, with an error in a change of 2.7% among films, against a bar of 2% and 22% for predicting no change", "least_change_taken_as_resolved": "4%"}, "mean coordination number": {"bar": "missed, with an error in a change of 13% (15% among films), against a bar of 10% and 69% for predicting no change", "least_change_taken_as_resolved": "17%"}}}, "caution": "Some of these results are doubtful; see the notes after them.", "density_g_per_cm3": {"mean": 2.893, "standard_error": 0.03, "cells": 6}, "youngs_modulus_gpa": {"mean": 215.523, "standard_error": 6.792, "cells": 6}, "refractive_index": {"mean": 1.94, "standard_error": 0.007, "cells": 4}, "static_dielectric_constant": {"mean": 7.427, "standard_error": 0.177, "cells": 4}, "tauc_gap_ev": {"mean": 4.565, "standard_error": 0.135, "cells": 4}, "mean_coordination": {"mean": 3.876, "standard_error": 0.021, "cells": 6}, "mean_bond_length_angstrom": {"mean": 1.694, "standard_error": 0.002, "cells": 6}, "formation_energy_ev_per_atom": {"mean": -1.364, "standard_error": 0.011, "cells": 6}, "neighbours": {"B": {"N": {"number": 2.714, "median_distance_angstrom": 1.464}, "O": {"number": 0.314, "median_distance_angstrom": 1.38}}, "N": {"B": {"number": 0.348, "median_distance_angstrom": 1.464}, "Si": {"number": 2.648, "median_distance_angstrom": 1.739}}, "O": {"B": {"number": 0.151, "median_distance_angstrom": 1.38}, "Si": {"number": 1.918, "median_distance_angstrom": 1.639}}, "Si": {"N": {"number": 3.363, "median_distance_angstrom": 1.739}, "O": {"number": 0.651, "median_distance_angstrom": 1.639}}}, "spectrum": {"note": "Near and below the gap it includes the defect states that so fast a quench leaves.", "photon_energy_ev": [3.6, 4.1, 4.6, 5.1, 5.6, 6.1, 6.6, 7.1, 7.6], "epsilon_2": [0.008, 0.055, 0.104, 0.205, 0.401, 0.817, 1.294, 1.757, 2.205]}, "notes_on_the_results": {"known_limit": "Over the 6 cells of amorphous Si₈₆B₁₄ oxynitride with 79% N, 2 of the 35 B atoms have only two neighbours. The learned potential's fast quench often leaves such atoms, so boron's coordination here, and the properties that depend on it, needn't be a real glass's.", "remarks": ["HSE06's highest filled and lowest empty levels at Γ, which may be a defect's, lie 4.05, 3.67, 4.38, 3.48 eV apart in the cells. It puts the six levels on each side of the gap 0.93 eV further apart, on average, than r²SCAN does.", "Tauc's line is fitted to the cells' mean r²SCAN spectrum of independent electrons, raised by that much, where α is 30,000 to 200,000 cm⁻¹. α first reaches 10,000 cm⁻¹ at 4.55 eV and 100,000 cm⁻¹ at 6.05 eV.", "The cells' own indices are 1.930, 1.962, 1.936, 1.934, and those cells' mean density is 2.890 g/cm³."]}, "run_times": ["melt and quench on the learned potential PET-MAD-S 1.6 (with VASP's single points, to correct its pressure), 6 runs (98 to 100 atoms): 7,021 to 7,520 s each on 4 vCPUs (AMD EPYC).", "r²SCAN+rVV10 relaxation in VASP, 6 runs (98 to 100 atoms): 229 to 804 s each on 16 vCPUs (AMD EPYC, Intel Xeon).", "r²SCAN response to a field in VASP, 4 runs (100 atoms): 799 to 940 s each on 16 vCPUs (AMD EPYC).", "r²SCAN+rVV10 force constants in VASP, 4 runs (100 atoms): 348 to 524 s each on 16 vCPUs (AMD EPYC, Intel Xeon).", "r²SCAN+rVV10 elastic constants in VASP, 6 runs (98 to 100 atoms): 502 to 745 s each on 16 vCPUs (AMD EPYC, Intel Xeon).", "HSE06 levels in VASP, 4 runs (100 atoms): 111 to 133 s each on 16 vCPUs (AMD EPYC).", "r²SCAN optical spectrum in VASP, 4 runs (100 atoms): 405 to 610 s each on 16 vCPUs (AMD EPYC, Intel Xeon)."]}